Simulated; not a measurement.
{"formula": "Ba2PdZrO6", "space_group": "Fm-3m", "property": "refractive index and optical absorption", "method": {"name": "r²SCAN by independent particles, moved to HSE06's gap, without excitons, local fields, phonons or spin–orbit coupling", "program": "dft", "known_error": "In our tests on 54 crystals with direct gaps over 1.2 eV, it missed the refractive index measured below the gap by 3% on average, while Abbe numbers were about a quarter too high, and absorption near the edge was often only half the measured."}, "notes": ["If this gap lies between the filled and the empty d levels of Pd, excitations within that shell can absorb light far below it.", "The onsets share the error of HSE06's gap. We have no test on such crystals, and in our tests on nine compounds of Pd, Pt or Ir without moments, none an oxide, fluoride or chloride, HSE06 missed the measured gap by 0.3 eV on average, either way.", "The remaining notes are on the crystal's structure and ground state.", "In our tests on compounds of Rh, Ir, Pd, Pt or Au with oxygen or a halogen, the gap in r²SCAN was typically 30 to 50% narrower than HSE06's, which may itself be too wide."], "structure": {"cell": {"a": 8.191}, "sites": [["Ba", "8c", 0.25, 0.25, 0.25], ["Pd", "4a", 0, 0, 0], ["Zr", "4b", 0.5, 0.5, 0.5], ["O", "24e", 0.2458, 0, 0]], "relaxed_in": "r²SCAN", "starting_structure": "a calculated one from the Alexandria database"}, "values": {"refractive_index_at_long_wavelengths": 2.35, "electronic_permittivity": 5.52, "refractive_index_at_589_nm": 2.48, "abbe_number": 12, "onset_of_direct_absorption_at_1_per_μm_eV": 2.95, "onset_above_band_gap_eV": 0.14, "onset_of_direct_absorption_at_10_per_μm_eV": 3.44, "direct_absorption_at_589_nm_per_μm": 0, "efficiency_of_an_ideal_solar_cell_0.5_μm_thick_by_direct_absorption_percent": 5.2}, "ground_state": {"method": "r²SCAN", "program": "dft", "energy_above_hull_meV_per_atom": 9, "magnetic_order": "none"}, "notes_on_the_results": {"notes": ["Every transition is moved up by 1.34 eV, which makes the least direct gap 2.81 eV, as in HSE06. That is also its band gap.", "The transition across r²SCAN's least direct gap, at X, is forbidden or nearly so: its Kane energy 2|p|²/m is under 0.01 eV. The first transition at that point whose mean Kane energy is 1 eV or more lies 1.06 eV higher.", "Up to 10 eV, the mean ε₂, smoothed, has peaks of 6.2 at 4.0 eV, 7.1 at 5.2 eV, 5.4 at 6.9 eV and 6.0 at 7.8 eV.", "Sunlight (AM1.5G) offers 3.1 mA/cm² above the band gap of 2.81 eV, of which a film 500 nm thick on a mirror, with no reflection at its front, absorbs 2.3. With only the radiative loss of a perfect absorber with that gap, a film's efficiency would be 5.2%."]}, "run_times": {"this_property": ["HSE06 single point with band energies (10 atoms, 5×5×5 k-mesh, bands at 3 k-points): 23 s on 16 vCPUs (AMD EPYC).", "r²SCAN single point with independent-particle optics, 2 runs (10 atoms, 5×5×5 k-mesh): 5 s (1 k-point for the optics, 34 empty bands) and 1.7 min (51 empty bands) on 4 vCPUs (AMD EPYC).", "Together these used 13 vCPU-minutes."]}}